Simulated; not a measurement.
{"formula": "LiBiS2", "space_group": "R-3m", "property": "Bader charges", "method": {"name": "r²SCAN, with Bader's analysis of the density", "program": "our DFT code", "known_error": "In our tests on over 100 crystals, our DFT code's and VASP's mean charges of an element differed by 0.01 e in the median, and by about 0.3 e at most, in perchlorates, where our DFT code's match a calculation with all the electrons."}, "notes": ["A Bader charge is not an oxidation state: in a salt it's usually smaller, and in an alloy it also counts how the atoms share the space.", "Our own script averages the atoms' charges, and gives any maximum of the density on a bond between two like atoms of a non-metal or metalloid to those atoms.", "The values leave out spin–orbit coupling.", "The remaining notes are on the crystal's structure and ground state.", "Without spin–orbit coupling, the gap in r²SCAN of a compound of Pb, Bi or Po can be far wider than the real one, as it is in PbTe and Bi₂Te₃.", "With spin–orbit coupling a gap in r²SCAN is usually too narrow, so it needn't be nearer the real one than the gap without."], "structure": {"cell": {"a": 3.964, "c": 18.991}, "sites": [["Li", "3a", 0, 0, 0], ["Bi", "3b", 0, 0, 0.5], ["S", "6c", 0, 0, 0.2539]], "relaxed_in": "r²SCAN", "starting_structure": "a calculated one from the Materials Project"}, "values": {"mean_charges_e": {"Li": 0.91, "Bi": 1.37, "S": -1.14}, "mean_basin_volumes_Å3": {"Li": 4.0, "Bi": 21.2, "S": 30.4}}, "ground_state": {"method": "r²SCAN", "program": "our DFT code", "energy_above_hull_meV_per_atom": 0, "magnetic_order": "none"}, "notes_on_the_results": {"notes": ["The remaining notes are on the crystal's structure and ground state.", "Only estimates put some other structures of this formula higher, so one may still be lower. They rest on stored DFT results in our DFT code's r²SCAN+rVV10 and VASP's r²SCAN+rVV10, shifted by a fit to the scale of our DFT code's r²SCAN. Only the shift depends on structures that a learned potential relaxed."]}, "run_times": {"this_property": ["Our DFT code, r²SCAN single point with Bader charges (4 atoms, 500 k-points): 3 s on 4 vCPUs (AMD EPYC)."]}}